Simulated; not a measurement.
{"formula": "Sc3ZrNi", "space_group": "C2/m", "property": "plasma frequency and Fermi velocity", "method": {"name": "r²SCAN", "program": "The DFT code and BoltzTraP2 26.3.1", "known_error": "In our tests on 28 metals, its plasma frequencies missed the measured ones by 13% in the median and were mostly too high, most of all in the magnets Fe and FeSn, at 1.7 and 2.6 times the measured."}, "notes": ["BoltzTraP2 interpolated the bands from 2181 irreducible k-points. The sums over the Fermi surface are at 300 K, without spin–orbit coupling. The plasma frequency is Drude's, unscreened. All electrons are taken to have one mean free path λ, which isn't calculated. Correlations that make electrons heavier are left out.", "These are the figures of the magnetic order that is given, and can change much with that order."], "caution": "The crystal's structure or ground state is in some doubt; see the notes after the results.", "structure": {"cell": {"a": 17.281, "b": 3.244, "c": 7.567, "beta": 102.8}, "sites": [["Sc", "4i", 0.0046, 0, 0.1989], ["Sc", "4i", 0.1788, 0, 0.8856], ["Sc", "4i", 0.1965, 0, 0.3147], ["Zr", "4i", 0.4099, 0, 0.4532], ["Ni", "4i", 0.3936, 0, 0.9309]], "relaxed_in": "r²SCAN", "starting_structure": "a calculated one from the Alexandria database"}, "values": {"plasma_frequency_eV": 2.49, "rms_fermi_velocity_1e5_m_per_s": 2.14, "resistivity_times_mean_free_path_1e-16_ohm_m2": 18.3, "lowest_plasma_frequency_eV": 1.93, "highest_plasma_frequency_eV": 3.14, "resistivity_times_mean_free_path_along_best_axis_1e-16_ohm_m2": 12.2, "resistivity_times_mean_free_path_along_worst_axis_1e-16_ohm_m2": 27.8, "spin_polarisation_of_current_percent": 7}, "ground_state": {"method": "r²SCAN", "program": "dft", "energy_above_hull_meV_per_atom": 79, "magnetic_order": "ferromagnetic"}, "notes_on_the_results": {"notes": ["The plasma frequency is 3.14 eV along b, 2.22 at 14° from the normal to the ab plane and 1.93 at 14° from a, with a root mean square of 2.49.", "The resistivity times λ is 12.2 × 10⁻¹⁶ Ω m² along b, 21.7 at 12° from the normal to the ab plane and 27.8 at 12° from a, with a harmonic mean of 18.3.", "The mean plasma frequency is 1.82 eV for the majority spin and 1.69 eV for the minority spin, which add in squares. In these sums the two spins have 0.58 and 0.49 states per eV and atom, with root-mean-square velocities of 2.13 and 2.16 × 10⁵ m/s. With one relaxation time, the current's spin polarisation is 7%, in favour of the majority spin.", "The remaining notes are on the crystal's structure and ground state.", "DFT often gives a metal weak moments that the real one lacks, so this one's may not be real."]}, "run_times": {"this_property": ["r²SCAN single point with band energies, 11 runs (10 atoms, 450 k-points, spin-polarised): from 39 s (bands at 545 k-points) to 93 s (bands at 546 k-points) on 16 vCPUs, summing to 9.2 min.", "BoltzTraP2, band interpolation and Boltzmann transport, 4 runs (10 atoms, 17 bands): from 7 s (112 irreducible k-points) to 27 s (2,181 irreducible k-points) on 4 vCPUs (AMD EPYC), summing to 50 s.", "Together these used 2.5 vCPU-hours."]}}